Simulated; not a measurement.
{"formula": "Nb9WO25", "space_group": "C2", "property": "surface energy and work function", "of": {"face": "(1 0 0)", "termination": "O, with Nb at 0.39 Å, O (out of NbO) at 0.99 Å, half a plane of O at 1.41 Å, Nb (out of NbO) at 1.91 Å, O at 2.04 Å, O at 2.61 Å and O at 3.06 Å beneath it as cut"}, "method": {"name": "r²SCAN+U (U = 3 eV on W) on a slab", "program": "dft", "known_error": "In our r²SCAN tests on four faces of Fe and Ni, work functions were 0.25 to 1.0 eV too low, and Fe's mean surface energy matched measurement; other magnets' are untested. No slab in those tests had a U."}, "notes": ["The slab was started in the crystal's magnetic order, and no other was tried at the face.", "The surface stress is rough: in our test on one face of a metal, it went from 0.8 to 1.9 N/m with the mesh and the thickness.", "The cut isn't flat, but goes round some atoms.", "The cut breaks 16.5 Nb–O (2.16 to 2.30 Å) bonds per nm², for the two new faces together.", "With a U, the d or f electrons at a face may have several states, and no other was sought.", "The values leave out spin–orbit coupling.", "The remaining notes are on the crystal's structure and ground state.", "r²SCAN+U can choose the wrong magnetic order, or give one to a crystal that really has none."], "caution": "The crystal's structure or ground state is in some doubt; see the notes after the results.", "values": {"surface_energy_J_per_m2": 0.93, "work_function_eV": 3.7, "tensile_surface_stress_averaged_over_directions_N_per_m": 2.1, "outer_atoms_move_out_from_slab_middle_A": {"O": 0.22}}, "structure": {"cell": {"a": 22.495, "b": 3.821, "c": 15.907, "beta": 135}, "sites": [["Nb", "2a", 0, 0, 0], ["Nb", "4c", 0.0968, 0.9741, 0.3178], ["Nb", "4c", 0.1243, 0.9631, 0.8076], ["Nb", "4c", 0.1833, 0.4779, 0.559], ["Nb", "4c", 0.2209, 0.9673, 0.1242], ["W", "2b", 0, 0.2204, 0.5], ["O", "2a", 0, 0.4793, 0], ["O", "4c", 0.0157, 0.97, 0.7371], ["O", "4c", 0.0498, 0.9763, 0.1672], ["O", "4c", 0.0573, 0.4738, 0.4832], ["O", "4c", 0.0741, 0.9672, 0.6314], ["O", "4c", 0.1111, 0.4737, 0.3633], ["O", "4c", 0.1173, 0.9721, 0.0675], ["O", "4c", 0.1486, 0.4666, 0.8076], ["O", "4c", 0.159, 0.9744, 0.5104], ["O", "4c", 0.1769, 0.9675, 0.9639], ["O", "4c", 0.213, 0.973, 0.3899], ["O", "4c", 0.2214, 0.4705, 0.7057], ["O", "4c", 0.2479, 0.9675, 0.859]], "relaxed_in": "r²SCAN+U (U = 3 eV on W)", "starting_structure": "a guess, made by putting other elements into another crystal's structure, and relaxing or resizing it with learned potentials", "slab": {"atoms": 70, "thickness_A": 15.9, "surface_cell": {"a": 3.82, "b": 15.91, "gamma": 90.0}}}, "ground_state": {"method": "r²SCAN+U", "program": "dft", "energy_above_hull_meV_per_atom": 0, "magnetic_order": "ferromagnetic", "kind_of_order_is_decided_in_this_method": false}, "notes_on_the_results": {"notes": ["The slab is bare and stoichiometric. A learned potential (PET-OMat) chose its cut and starting positions, from which r²SCAN+U relaxed it. A reconstruction may have been missed, and no other thickness was tried.", "Another cut of this face gives 0.98 J/m².", "The remaining notes are on the crystal's structure and ground state.", "The lowest calculated mixture of competing phases rests on the fitted energy of W, with which that metal's compounds are usually off by 0.1 eV for each of its atoms, and seldom by over 0.3. Alloys and other metal-rich compounds of W are left out in r²SCAN+U, and one of them might lower the mixture.", "The ground state's Fermi level lies about 0.2 eV above a gap of about 2.7 eV, with 1 electron between them for every 35 atoms. A functional without exact exchange, or a high symmetry, can spread out a carrier that the real crystal traps.", "The crystal comes out as a metal with its U, which suits insulators: a U favours moments, and an order of charges or orbitals that would open a gap can be missed."]}, "run_times": {"this_property": ["The learned potential PET-OMat, first guess at the structure, which DFT may not use (35 atoms): 12 s on 4 vCPUs (AMD EPYC).", "The learned potential PET-OMat, screening and relaxations of candidate slabs, 5 runs: from 2.3 min (at most 96 atoms, 1 face) to 10 min (at most 174 atoms, 9 faces) on 16 vCPUs, summing to 29 min.", "r²SCAN+U relaxation in a fixed cell, 6 runs (spin-polarised, cell with vacuum): from 3.5 min (35 atoms, 40 k-points, 8 steps) to 6.6 min (70 atoms, 30 k-points, 9 steps) on 16 vCPUs (AMD EPYC), summing to 31 min.", "r²SCAN+U single point, 9 runs (spin-polarised): from 3.4 min (35 atoms, 75 k-points, cell with vacuum) to 8.7 min (35 atoms, 450 k-points) on 16 vCPUs (AMD EPYC), summing to 53 min.", "Together these used 30 vCPU-hours.", "These runs were for 6 cuts of its faces together."]}}